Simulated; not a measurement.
{"material": "amorphous SiO₂/largely crystalline HfO₂ with an oxide layer of 75% V and 25% Be", "family": "dipole layers between amorphous silica and largely crystalline hafnia", "design": {"dopant": "Be", "codopant": "V", "share": 75}, "added_cations_1e14_per_cm2": {"Be": 1.81, "V": 5.44}, "method": "Learned potentials made this structure. NEP89 quenched the two films, and PET-MAD relaxed them, and then, with every mass set to 25 u, melted the middle of the stack at 5000 K, held it at 3200 K for 4.5 ps, cooled it to 1400 K in 9 ps and then to 100 K, and relaxed it. r²SCAN at 500 eV (PAW, Γ point, dipole correction) then relaxed it for up to 12 steps, towards 0.12 eV/Å. Atoms tagged 0 stayed where the potentials put them, and those tagged 2 moved as one body. The undoped stacks' and crystalline oxides' values were calculated beforehand in the DFT code, with the same PAW files. A threshold shift is the vacuum step of a blank, which is the same stack with a layer of HfO₂, less this stack's.", "check_against_measurements": "This method missed its check: for six elements, differences between mean shifts were 0.32 V off, where 0.25 was allowed and predicting no change gives 0.44. That supports a large change's direction, and not its size. The other quantities are unchecked. No measured shift was compared for Be. No measured shift was compared for V.", "limits": "There is no silicon channel, gate metal or fixed charge, and the layer was put at the interface by hand. The potentials have no explicit long-range electrostatics. PET-MAD's energies favour large dipoles more than r²SCAN's do, so it probably exaggerates differences between layers. The slab's free faces can set its gap. The melt's height is fixed by an assumed volume for each oxide, which the added thickness mostly repeats.", "note": "This is one small glass. Its step scatters from glass to glass by 0.6 to 1.2 V, depending on the layer, so only the mean of many is a prediction. A state's shares are as the DFT code divides it among the atoms, and another division would give other shares.", "zero_of_the_shifts": "The blank only adds HfO₂ to HfO₂, which should shift nothing, yet its vacuum step lies 0.26 ± 0.05 V from that of the stack with no layer, for an unknown cause. So the zero of these shifts is unsure by about that much, and those from the blank were mostly more negative than the measured ones.", "threshold_shift_of_all_cells_V": {"mean": 0.0, "standard_error": 0.072, "cells": 127, "mean_from_the_stack_with_no_layer": 0.265}, "r2SCAN": {"vacuum_step_hafnia_less_silica_eV": -1.885, "slab_gap_eV": 1.641, "highest_filled_state_shares": {"O": 0.94, "Si": 0.0, "Hf": 0.05, "V": 0.0, "Be": 0.0}, "lowest_empty_state_shares": {"O": 0.26, "Si": 0.0, "Hf": 0.02, "V": 0.72, "Be": 0.0}, "threshold_shift_V": 0.056, "largest_force_left_eV_per_angstrom": 0.056, "dopants": {"Be": {"effective_coordination_number": 2.86, "oxygen_bond_angstrom": 1.519, "share_of_its_oxygens_on_Si": 0.8, "share_of_its_oxygens_on_Hf": 0.0}, "V": {"effective_coordination_number": 4.17, "oxygen_bond_angstrom": 1.731, "share_of_its_oxygens_on_Si": 0.22, "share_of_its_oxygens_on_Hf": 0.61}}, "Si_O_Si_bridges": 42, "oxygens_on_one_Si": 12, "O_O_bonds": 0}, "structure_from_the_learned_potentials": {"cell_angstrom": [10.5, 10.5, 29.0], "elements": "O O Si O O Si O O O O Si Si O Si O O Si Si Si O Si O O O Si Si O O O O Si Si O O O O Si O O O O O Si O Si Si O Si O O O O Si O O O O O O O O Si O Si Si Si O O Si O O O O O Hf O O O O O O Hf Hf Hf Hf O Hf Hf O O O O O O O Hf O Hf O O O O O O Hf O Hf Hf O O Hf O Hf O O O O O Hf Hf Hf O O Hf O O O Hf O O O Hf Hf O O Hf O O O O Hf Hf O O O O V O O O O O O O O V V V O O O Be V O O O O Be V", "tags": "1001110011011110011100101001010001101000000101000011000101100111111101012112212121111221111122222121122112221122212211111111222211122122121122221111111111111111111111111", "positions_angstrom": [[0.247, 2.015, 13.463], [4.109, 6.675, 7.202], [1.584, 4.051, 7.726], [8.431, 8.534, 12.036], [9.851, 6.411, 11.464], [1.394, 3.223, 10.616], [2.352, 7.379, 5.449], [8.678, 5.124, 7.343], [3.807, 2.086, 9.668], [8.716, 3.461, 9.419], [1.629, 8.667, 6.17], [9.036, 7.142, 12.567], [9.242, 0.521, 11.325], [1.642, 8.934, 9.332], [4.342, 0.638, 18.482], [1.655, 8.47, 7.796], [7.398, 9.168, 8.259], [2.789, 6.678, 11.187], [8.079, 9.89, 11.271], [2.312, 5.267, 14.915], [3.836, 0.393, 6.027], [2.869, 3.189, 7.258], [1.84, 5.507, 11.661], [0.127, 3.354, 7.561], [0.905, 0.518, 13.606], [7.943, 5.652, 5.979], [7.91, 9.407, 5.159], [0.242, 9.668, 9.721], [6.96, 10.434, 7.339], [1.916, 7.776, 10.382], [5.672, 6.67, 7.622], [6.789, 10.482, 5.718], [5.194, 10.15, 5.477], [2.704, 10.113, 9.586], [3.476, 7.153, 12.568], [5.534, 3.272, 6.384], [0.275, 0.374, 10.796], [0.074, 8.82, 5.682], [6.182, 8.06, 8.318], [6.534, 6.389, 6.291], [7.602, 4.289, 5.106], [2.514, 9.981, 5.776], [3.943, 3.288, 6.028], [5.162, 10.467, 10.084], [9.007, 8.393, 5.884], [5.293, 0.249, 11.681], [3.984, 0.674, 7.633], [2.973, 6.073, 6.196], [8.116, 2.613, 7.009], [3.692, 1.853, 5.274], [5.292, 5.257, 13.556], [1.779, 4.129, 9.336], [9.042, 3.619, 7.857], [3.614, 4.779, 5.374], [7.008, 1.477, 5.073], [3.914, 6.246, 10.085], [8.846, 6.849, 5.332], [0.843, 1.745, 10.172], [6.241, 6.311, 11.239], [8.65, 8.45, 7.483], [5.913, 5.393, 8.59], [3.923, 0.559, 9.205], [0.05, 3.865, 11.29], [6.314, 6.313, 12.873], [4.137, 2.798, 11.079], [5.333, 5.487, 10.149], [7.887, 6.179, 13.202], [5.117, 4.022, 10.775], [7.038, 2.917, 5.843], [7.778, 9.604, 9.729], [1.665, 5.462, 6.948], [4.929, 1.781, 12.052], [0.426, 6.028, 23.92], [9.782, 7.578, 18.542], [2.586, 4.573, 19.811], [8.066, 7.769, 21.912], [5.345, 0.774, 22.107], [4.161, 6.167, 20.114], [8.11, 2.517, 23.866], [5.129, 6.758, 16.195], [0.42, 2.528, 23.925], [7.328, 1.023, 16.264], [2.632, 7.836, 19.813], [6.342, 8.376, 15.597], [3.917, 6.46, 14.352], [0.418, 9.531, 23.927], [6.818, 4.268, 23.493], [5.117, 6.174, 18.228], [9.145, 9.572, 20.278], [6.699, 2.271, 19.736], [4.208, 9.838, 12.51], [5.191, 10.293, 14.961], [8.066, 4.266, 21.908], [8.11, 9.514, 23.872], [5.345, 4.274, 22.103], [1.568, 7.779, 23.498], [0.095, 0.776, 22.109], [2.638, 0.597, 19.799], [2.816, 7.785, 21.911], [3.711, 2.592, 20.155], [5.861, 7.673, 13.748], [8.066, 0.766, 21.913], [5.345, 7.777, 22.105], [9.32, 2.414, 20.165], [5.125, 2.821, 18.56], [0.093, 7.778, 22.111], [4.23, 2.524, 22.392], [6.816, 7.769, 23.496], [0.756, 3.231, 16.225], [6.637, 9.708, 19.729], [1.566, 0.778, 23.501], [8.115, 6.013, 23.866], [9.481, 2.523, 22.395], [8.62, 1.032, 17.784], [5.669, 2.522, 23.92], [2.861, 9.53, 23.871], [3.832, 4.435, 18.128], [1.296, 1.251, 18.565], [8.018, 4.125, 19.674], [8.196, 7.791, 19.802], [10.427, 2.611, 18.102], [0.983, 3.908, 19.005], [2.346, 0.512, 14.373], [8.098, 0.758, 19.792], [2.816, 4.277, 21.907], [2.866, 6.029, 23.861], [2.864, 2.532, 23.869], [9.483, 6.023, 22.394], [4.075, 9.514, 20.33], [9.905, 7.646, 13.895], [6.248, 4.575, 18.806], [9.479, 9.526, 22.398], [6.815, 0.769, 23.498], [4.281, 8.204, 18.314], [5.672, 6.022, 23.917], [4.233, 6.025, 22.389], [8.808, 5.938, 20.286], [0.095, 4.273, 22.109], [7.826, 9.888, 15.042], [0.06, 5.85, 16.427], [1.571, 4.276, 23.496], [4.229, 9.526, 22.396], [5.668, 9.522, 23.924], [2.816, 0.783, 21.914], [10.06, 4.494, 14.125], [0.082, 8.784, 16.32], [3.755, 9.923, 14.196], [10.24, 10.205, 14.344], [1.914, 7.365, 17.811], [8.861, 3.881, 17.985], [6.234, 9.78, 17.192], [2.642, 3.053, 11.654], [6.755, 7.219, 18.624], [1.559, 9.448, 19.89], [8.188, 7.676, 15.852], [0.345, 7.356, 17.313], [9.352, 8.8, 15.072], [9.282, 2.94, 13.677], [1.578, 6.219, 20.183], [8.398, 3.128, 12.286], [3.326, 8.442, 14.847], [9.094, 3.472, 10.844], [0.772, 4.677, 15.39], [8.322, 2.257, 14.906], [6.814, 10.478, 12.081], [5.898, 2.187, 16.846], [1.161, 10.473, 12.108], [0.386, 5.369, 11.535], [5.221, 9.626, 18.703]]}, "structure_after_r2SCAN": {"cell_angstrom": [10.5, 10.5, 29.0], "elements": "O O Si O O Si O O O O Si Si O Si O O Si Si Si O Si O O O Si Si O O O O Si Si O O O O Si O O O O O Si O Si Si O Si O O O O Si O O O O O O O O Si O Si Si Si O O Si O O O O O Hf O O O O O O Hf Hf Hf Hf O Hf Hf O O O O O O O Hf O Hf O O O O O O Hf O Hf Hf O O Hf O Hf O O O O O Hf Hf Hf O O Hf O O O Hf O O O Hf Hf O O Hf O O O O Hf Hf O O O O V O O O O O O O O V V V O O O Be V O O O O Be V", "tags": "1001110011011110011100101001010001101000000101000011000101100111111101012112212121111221111122222121122112221122212211111111222211122122121122221111111111111111111111111", "positions_angstrom": [[0.378, 2.232, 13.376], [4.109, 6.675, 7.202], [1.584, 4.051, 7.726], [8.46, 8.67, 12.066], [9.94, 6.599, 11.385], [1.383, 3.307, 10.6], [2.352, 7.379, 5.449], [8.678, 5.124, 7.343], [3.82, 2.158, 9.656], [8.713, 3.481, 9.423], [1.629, 8.667, 6.17], [9.153, 7.296, 12.532], [9.24, 0.625, 11.275], [1.644, 9.004, 9.314], [4.608, 1.006, 18.442], [1.655, 8.47, 7.796], [7.398, 9.168, 8.259], [2.868, 6.792, 11.191], [8.085, 9.99, 11.249], [2.503, 5.425, 14.931], [3.836, 0.393, 6.027], [2.869, 3.189, 7.258], [1.905, 5.613, 11.616], [0.127, 3.354, 7.561], [0.966, 0.705, 13.527], [7.943, 5.652, 5.979], [7.91, 9.407, 5.159], [0.234, 9.728, 9.699], [6.96, 10.434, 7.339], [1.995, 7.909, 10.413], [5.672, 6.67, 7.622], [6.789, 10.482, 5.718], [5.194, 10.15, 5.477], [2.652, 10.232, 9.562], [3.574, 7.205, 12.585], [5.534, 3.272, 6.384], [0.269, 0.463, 10.741], [0.074, 8.82, 5.682], [6.182, 8.06, 8.318], [6.534, 6.389, 6.291], [7.602, 4.289, 5.106], [2.514, 9.981, 5.776], [3.943, 3.288, 6.028], [5.14, 10.515, 10.07], [9.007, 8.393, 5.884], [5.29, 0.318, 11.654], [3.984, 0.674, 7.633], [2.973, 6.073, 6.196], [8.116, 2.613, 7.009], [3.692, 1.853, 5.274], [5.473, 5.395, 13.628], [1.8, 4.195, 9.323], [9.042, 3.619, 7.857], [3.614, 4.779, 5.374], [7.008, 1.477, 5.073], [4.004, 6.383, 10.096], [8.846, 6.849, 5.332], [0.801, 1.854, 10.135], [6.339, 6.338, 11.238], [8.65, 8.45, 7.483], [5.913, 5.393, 8.59], [3.911, 0.627, 9.197], [0.064, 4.019, 11.258], [6.458, 6.429, 12.868], [4.117, 2.87, 11.072], [5.379, 5.549, 10.162], [8.037, 6.306, 13.18], [5.086, 4.11, 10.819], [7.038, 2.917, 5.843], [7.772, 9.623, 9.729], [1.665, 5.462, 6.948], [4.895, 1.837, 12.043], [0.698, 6.398, 23.915], [10.048, 7.968, 18.527], [2.891, 4.916, 19.808], [8.338, 8.139, 21.906], [5.618, 1.144, 22.101], [4.45, 6.536, 20.114], [8.382, 2.888, 23.86], [5.301, 7.066, 16.201], [0.692, 2.898, 23.92], [7.628, 1.282, 16.291], [2.902, 8.206, 19.794], [6.465, 8.674, 15.501], [4.087, 6.611, 14.374], [0.691, 9.901, 23.921], [7.09, 4.639, 23.488], [5.407, 6.52, 18.229], [9.409, 9.936, 20.282], [6.982, 2.642, 19.733], [4.225, 9.892, 12.493], [5.212, 10.418, 14.922], [8.338, 4.637, 21.902], [8.382, 9.884, 23.866], [5.617, 4.644, 22.098], [1.84, 8.149, 23.492], [0.368, 1.146, 22.104], [2.926, 0.963, 19.784], [3.088, 8.155, 21.905], [4.03, 2.945, 20.153], [6.006, 7.825, 13.696], [8.338, 1.136, 21.908], [5.617, 8.147, 22.1], [9.599, 2.754, 20.164], [5.429, 3.171, 18.533], [0.365, 8.149, 22.105], [4.502, 2.895, 22.387], [7.088, 8.14, 23.491], [0.961, 3.501, 16.263], [6.905, 10.076, 19.676], [1.838, 1.149, 23.495], [8.387, 6.383, 23.861], [9.753, 2.893, 22.389], [8.907, 1.322, 17.807], [5.941, 2.892, 23.915], [3.134, 9.9, 23.865], [4.12, 4.779, 18.122], [1.607, 1.516, 18.484], [8.311, 4.484, 19.652], [8.474, 8.148, 19.796], [10.704, 2.883, 18.167], [1.309, 4.108, 19.116], [2.395, 0.671, 14.313], [8.35, 1.106, 19.807], [3.089, 4.647, 21.902], [3.139, 6.399, 23.856], [3.136, 2.902, 23.864], [9.755, 6.393, 22.389], [4.37, 9.898, 20.309], [10.063, 7.835, 13.815], [6.553, 4.916, 18.749], [9.751, 9.896, 22.392], [7.087, 1.139, 23.492], [4.554, 8.555, 18.31], [5.945, 6.393, 23.912], [4.506, 6.396, 22.383], [9.092, 6.304, 20.275], [0.367, 4.644, 22.104], [7.956, 10.146, 15.016], [0.332, 6.146, 16.475], [1.843, 4.646, 23.49], [4.501, 9.896, 22.39], [5.94, 9.892, 23.918], [3.088, 1.153, 21.908], [10.26, 4.745, 14.12], [0.228, 9.007, 16.201], [3.771, 10.045, 14.167], [10.274, 10.45, 14.266], [2.171, 7.85, 17.754], [9.194, 4.231, 17.993], [6.459, 10.093, 17.148], [2.62, 3.112, 11.644], [7.042, 7.561, 18.621], [1.849, 9.816, 19.955], [8.295, 7.898, 15.735], [0.602, 7.696, 17.296], [9.475, 8.992, 14.982], [9.457, 3.202, 13.641], [1.855, 6.57, 20.064], [8.458, 3.305, 12.312], [3.35, 8.566, 14.808], [9.11, 3.576, 10.838], [0.943, 4.929, 15.415], [8.601, 2.525, 14.928], [6.814, 10.576, 12.048], [6.226, 2.479, 16.849], [1.186, 10.608, 12.046], [0.449, 5.525, 11.455], [5.474, 9.992, 18.666]]}, "run_times": ["melt and quench of 2 cells with the learned potential PET-MAD, 64 runs (169 atoms): 3,076 to 5,686 s each on 4 vCPUs (AMD EPYC, Intel Xeon).", "r²SCAN relaxation, 127 runs (169 atoms): 107 to 1,197 s each on 16 vCPUs (AMD EPYC, Intel Xeon).", "HSE06 single point, 4 runs (169 atoms): 589 to 665 s each on 16 vCPUs (AMD EPYC)."]}